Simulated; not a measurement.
{"formula": "Ca4PtGe3", "space_group": "Pmm2", "property": "Bader charges", "method": {"name": "r²SCAN, with Bader's analysis of the density", "program": "our DFT code", "known_error": "In our tests on over 100 crystals, our DFT code's and VASP's mean charges of an element differed by 0.01 e in the median, and by about 0.3 e at most, in perchlorates, where our DFT code's match a calculation with all the electrons."}, "notes": ["Sites are numbered by element in the order of the structure's list, and are given only where an element's atoms differ by 0.05 e or more.", "A Bader charge is not an oxidation state: in a salt it's usually smaller, and in an alloy it also counts how the atoms share the space.", "Our own script averages the atoms' charges, and gives any maximum of the density on a bond between two like atoms of a non-metal or metalloid to those atoms.", "Electrons between the atoms, as in an electride, count as an atom's unless the density has a maximum there.", "The values leave out spin–orbit coupling."], "structure": {"cell": {"a": 4.068, "b": 4.528, "c": 10.699}, "sites": [["Ca", "1a", 0, 0, 0], ["Ca", "1b", 0, 0.5, 0.4879], ["Ca", "1c", 0.5, 0, 0.7125], ["Ca", "1d", 0.5, 0.5, 0.2145], ["Pt", "1a", 0, 0, 0.2889], ["Ge", "1b", 0, 0.5, 0.7756], ["Ge", "1c", 0.5, 0, 0.4197], ["Ge", "1d", 0.5, 0.5, 0.9246]], "relaxed_in": "r²SCAN", "starting_structure": "a calculated one from the Alexandria database"}, "values": {"mean_charges_e": {"Ca": 1.36, "Pt": -1.84, "Ge": -1.21}, "charges_of_unlike_sites_e": {"Ge1": -1.32, "Ge2": -1.0, "Ge3": -1.3}, "mean_basin_volumes_Å3": {"Ca": 15.2, "Pt": 36.6, "Ge": 33.3}}, "ground_state": {"method": "r²SCAN", "program": "our DFT code", "energy_above_hull_meV_per_atom": 54, "magnetic_order": "none"}, "run_times": {"this_property": ["Our DFT code, r²SCAN single point with Bader charges (8 atoms, 432 k-points): 38 s on 4 vCPUs (AMD EPYC)."]}}